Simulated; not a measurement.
{"formula": "CsCuNpSe3", "space_group": "Cmcm", "property": "Mössbauer parameters", "of": {"nucleus": "237Np"}, "method": {"name": "r²SCAN+rVV10", "program": "dft", "known_error": "In our tests its isomer shifts missed 6 measured ones by 6 mm/s on average, of a range of 92."}, "notes": ["The parameters are for atoms at rest. They are calculated with harder PAW data than usual. Velocities are for the γ ray of 59.54 keV. The coupling is eQVzz, for the ground level's tabulated quadrupole moment Q of +3886 mb (Stone, IAEA, INDC(NDS)-0833, 2021).", "The isomer shift is against NpAl₂, from the density at the nucleus by a straight line that is fitted to the measured shifts of 6 sites. So few sites, of which only one is in a metal, make the known error itself unsure. The one of Np(VI) was missed by 16 mm/s when it was left out of the fit. We haven't compared this nucleus's calculated couplings with measured ones.", "Spin–orbit coupling is left out, which can move the gradients at and beside Np. In our tests it moved some heavy elements' by next to nothing, and Bi's in Bi₂Se₃ by over half.", "The gradients are those of the magnetic state, whose order, uneven filling of the orbitals or slight distortion can give a site a gradient or an asymmetry that the structure's symmetry forbids.", "The remaining notes are on the crystal's structure and ground state.", "A partly filled 5f shell has several states in r²SCAN, and a calculation can end in one that is up to 0.1 eV per atom above the lowest, with another gap and another ranking of the magnetic orders.", "The ground state's moments on neptunium are the spins alone, without the orbital moments that spin–orbit coupling brings. The real moments on neptunium, and their order, may be quite different, or they may vanish.", "r²SCAN puts the filled 5f levels of neptunium too high and the empty ones too low, so the real gap may be much wider than r²SCAN's.", "r²SCAN+rVV10 can choose the wrong magnetic order, or give one to a crystal that really has none."], "values": {"sites": {"Np": {"isomer_shift_mm_per_s": 3, "quadrupole_coupling_mm_per_s": null}}}, "structure": {"cell": {"a": 4.121, "b": 15.676, "c": 10.689}, "sites": [["Cs", "4c", 0, 0.2586, 0.25], ["Cu", "4c", 0, 0.5349, 0.25], ["Np", "4a", 0, 0, 0], ["Se", "4c", 0, 0.9453, 0.25], ["Se", "8f", 0, 0.3821, 0.5589]], "relaxed_in": "r²SCAN+rVV10", "starting_structure": "a calculated one from the Open Quantum Materials Database"}, "ground_state": {"method": "r²SCAN+rVV10", "program": "dft", "energy_above_hull_meV_per_atom": 0, "magnetic_order": "antiferromagnetic"}, "notes_on_the_results": {"notes": ["At Np the calculation gives a quadrupole coupling eQVzz of +16.95 mm/s, from Vzz = +8.66 at 34° to its shortest bond (to Se) and η = 0.84, with Vzz in 10²¹ V/m².", "No quadrupole coupling is given as a value, since the f shell may be partly filled, and this calculation can't be relied on for which of its orbitals are filled.", "No hyperfine field is given, since at Np it usually comes mostly from the 5f electrons' orbital moment, which needs spin–orbit coupling."]}, "run_times": {"this_property": ["r²SCAN+rVV10 single point with electric field gradients (12 atoms, 120 k-points, spin-polarised, 800 eV cutoff): 2.5 min on 16 vCPUs (AMD EPYC)."]}}